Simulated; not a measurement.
{"formula": "SrAgAu2Ga2", "space_group": "P-3m1", "property": "Bader charges", "method": {"name": "r²SCAN, with Bader's analysis of the density", "program": "our DFT code", "known_error": "In our tests on over 100 crystals, our DFT code's and VASP's mean charges of an element differed by 0.01 e in the median, and by about 0.3 e at most, in perchlorates, where our DFT code's match a calculation with all the electrons."}, "notes": ["A Bader charge is not an oxidation state: in a salt it's usually smaller, and in an alloy it also counts how the atoms share the space.", "Our own script averages the atoms' charges, and gives any maximum of the density on a bond between two like atoms of a non-metal or metalloid to those atoms.", "Electrons between the atoms, as in an electride, count as an atom's unless the density has a maximum there.", "The values leave out spin–orbit coupling."], "values": {"mean_charges_e": {"Sr": 1.45, "Ag": 0.04, "Au": -1.05, "Ga": 0.31}, "mean_basin_volumes_Å3": {"Sr": 19.7, "Ag": 17.6, "Au": 27.1, "Ga": 17.6}}, "structure": {"cell": {"a": 4.471, "c": 7.327}, "sites": [["Sr", "1a", 0, 0, 0], ["Ag", "1b", 0, 0, 0.5], ["Au", "2d", "1/3", "2/3", 0.3031], ["Ga", "2d", "1/3", "2/3", 0.6899]], "relaxed_in": "r²SCAN", "starting_structure": "a calculated one from the Alexandria database"}, "ground_state": {"method": "r²SCAN", "program": "our DFT code", "energy_above_hull_meV_per_atom": 35, "magnetic_order": "none"}, "run_times": {"this_property": ["Our DFT code, r²SCAN single point with Bader charges (6 atoms, 847 k-points): 19 s on 4 vCPUs (AMD EPYC)."]}}